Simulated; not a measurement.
{"material": "Zr₃Si₂ on diamond(110)", "family": "contacts to diamond", "design": {"semiconductor": "diamond", "face": "(110)", "contact": "Zr3Si2", "termination": null}, "name": "Zr₃Si₂ on diamond(110)", "semiconductor": "diamond", "semiconductor_face": "(110)", "contact": "Zr3Si2", "contact_structure": "U₃Si₂ type", "contact_space_group": "P4/mbm", "spin": "none, so any magnetic order is left out", "terminating_element": null, "segregated_element": null, "method": "Periodic cells of alternating semiconductor and contact, each with two interfaces and its own orientation of the contact, which takes the strain. The learned potential PET-MAD chose each cell's endings and arrangement. Our DFT code then relaxed all but the semiconductor's middle in r²SCAN (PAW, 480 eV). A barrier joins r²SCAN's Fermi level to the bulk's HSE06 band edges through the electrostatic potential in that middle, with spin–orbit coupling in the valence edge. It and the interface energy are means of the cell's two interfaces. The interface energy is against the bulk semiconductor and the strained contact, whose strain energy is the learned potential's, at the chemical potentials given, which are in the middle of any range that is left free, and against the pure element for any added atoms. That with no reservoir has each cell at the potentials that favour it least, of those that the two crystals allow. A relaxation has settled once its forces are under 0.12 eV/Å and the next step promises under 0.03 eV, or once they are under 0.35 eV/Å and two steps have gained under 0.03 eV.", "check_against_measurements": {"summary": "This method failed its comparison with measurements on such contacts. Against published hole barriers of 38 contacts on bare or terminated diamond, it was 0.62 eV off (root mean square), and 0.31 eV too high on average. The difference between two contacts or terminations was 0.66 eV off, which ties with the 0.67 eV of predicting none. Compounds and interface energies are unchecked. That comparison came before terminated faces were made to keep their order, and a rerun of most of those cases was no better. The calculated gap is 5.30 eV, against a measured 5.47 (as quoted by Baumann and Nemanich, Journal of Applied Physics 83, 2072, 1998). So these values are this method's, and aren't known to be a real contact's.", "properties": {}}, "notes": ["with one cell, the barrier is that of the arrangement found, and another search could give a different one", "every interface is clean and at 0 K; the search lets the outer 3 to 4 Å of each crystal mix, which for a reactive metal can take up most or all of the contact, as that may be only 11 Å thick", "the search is short and can miss the lowest arrangement, and the barriers have no image lowering or band bending", "the k-mesh is shifted to leave out the zone's centre, so states at a band's very edge aren't sampled; a negative barrier means that the Fermi level lies in the band, and its size is rough", "VASP supplied the band edges' small steps from the k-mesh to the true extrema, and the spin–orbit shift"], "electron_barrier_eV": 4.22, "hole_barrier_eV": 1.07, "hse06_band_gap_eV": 5.3, "interface_energy_J_per_m2": 3.38, "interface_energy_with_no_reservoir_J_per_m2": 3.67, "values_are": "means over the cells", "cells_without_a_result": 0, "barrier_standard_error_eV": 0.14, "barrier_standard_error_is": "from the 0.14 eV by which such a contact's cells usually scatter", "chemical_potentials_against_the_elements_eV": {"C": 0.0, "Zr": -0.78, "Si": -1.17}, "cells": [{"contact_face": "(001)", "contact_strains_percent": [6.3, 0.2], "area_angstrom2": 53.8, "formula": "C195Si17Zr28", "electron_barrier_eV": 4.22, "hole_barrier_eV": 1.07, "interface_energy_J_per_m2": 3.38, "k_mesh": [4, 4, 1], "largest_force_eV_per_angstrom": 0.252, "relaxation_settled": true, "thickest_mixed_layer_angstrom": 0.2, "contact_atoms": 45, "contact_atoms_over_3.6_angstrom_from_the_semiconductors": 30, "structure_from_the_learned_potential": {"lattice_angstrom": [[0.0, 7.121, 0.0], [-7.553, 0.0, 0.0], [-1.461, 1.664, 37.348]], "species": ["Si", "Zr", "Si", "Si", "Si", "Zr", "Zr", "Zr", "Zr", "Zr", "C", "Si", "C", "C", "C", "C", "C", "C", "C", "C", "C", "C", "C", "C", "C", "C", "C", "C", "C", "C", "C", "C", "C", "C", "C", "C", "C", "C", "C", "C", "C", "C", "C", "C", "C", "C", "C", "C", "C", "C", "C", "C", "C", "C", "C", "C", "C", "C", "C", "C", "C", "C", "C", "C", "C", "C", "C", "C", "C", "C", "C", "C", "C", "C", "C", "C", "C", "C", "C", "C", "C", "C", "C", "C", "C", "C", "C", "C", "C", "C", "C", "C", "C", "C", "C", "C", "C", "C", "C", "C", "C", "C", "C", "C", "C", "C", "C", "C", "C", "C", "C", "C", "C", "C", "C", "C", "C", "C", "C", "C", "C", "C", "C", "C", "C", "C", "C", "C", "C", "C", "C", "C", "C", "C", "C", "C", "C", "C", "C", "C", "C", "C", "C", "C", "C", "C", "C", "C", "C", "C", "C", "C", "C", "C", "C", "C", "C", "C", "C", "C", "C", "C", "C", "C", "C", "C", "C", "C", "C", "C", "C", "C", "C", "C", "C", "C", "C", "C", "C", "C", "C", "C", "C", "C", "C", "C", "C", "C", "C", "C", "C", "C", "C", "C", "C", "C", "C", "C", "C", "C", "C", "C", "C", "C", "C", "C", "Zr", "Zr", "Zr", "Zr", "Zr", "Zr", "Si", "Si", "Si", "Si", "Zr", "Zr", "Zr", "Zr", "Si", "Si", "Si", "Si", "Zr", "Zr", "Zr", "Zr", "Zr", "Zr", "Si", "Si", "Si", "Si", "Zr", "Zr", "Zr", "Zr", "Zr", "Zr"], "cartesian_positions_angstrom": [[-1.4, 4.078, -13.359], [-4.257, 3.256, -13.293], [-3.305, 0.567, -13.268], [-7.063, 2.383, -13.221], [-5.103, 5.891, -13.168], [-0.328, 6.845, -13.11], [-2.608, 5.641, -11.475], [-1.911, 1.975, -11.359], [-7.204, 4.438, -11.301], [-5.321, 0.885, -11.237], [-0.188, 6.822, -10.986], [-4.547, 3.88, -10.781], [-0.05, 6.226, -9.58], [-0.014, 2.654, -9.497], [-1.294, 5.339, -9.462], [-5.054, 6.266, -9.451], [-6.26, 5.38, -9.445], [-6.295, 1.832, -9.432], [-3.749, 1.789, -9.414], [-3.827, 5.375, -9.424], [-4.999, 2.654, -9.399], [-2.533, 6.182, -9.392], [-2.516, 2.615, -9.329], [-1.256, 1.834, -9.318], [-7.545, 0.013, -8.227], [-6.295, 0.902, -8.199], [-1.256, 4.447, -8.213], [-7.553, 3.583, -8.213], [-6.293, 4.463, -8.192], [-5.039, 0.017, -8.188], [-2.522, 7.12, -8.196], [-1.249, 0.865, -8.183], [-3.774, 0.869, -8.182], [-2.528, 3.594, -8.183], [-3.792, 4.458, -8.164], [-5.031, 3.575, -8.15], [-7.557, 6.232, -6.96], [-7.546, 2.676, -6.94], [-1.261, 5.343, -6.941], [-6.299, 5.352, -6.926], [-6.292, 1.788, -6.924], [-5.035, 6.233, -6.922], [-3.776, 1.783, -6.921], [-2.516, 2.674, -6.918], [-5.036, 2.676, -6.912], [-2.512, 6.24, -6.92], [-1.248, 1.782, -6.917], [-3.77, 5.354, -6.916], [-7.545, 0.003, -5.678], [-1.251, 4.459, -5.67], [-6.298, 0.903, -5.663], [0.003, 3.564, -5.674], [-5.032, 3.565, -5.653], [-6.293, 4.452, -5.668], [-3.787, 0.89, -5.664], [-5.049, 7.124, -5.664], [-2.512, 3.572, -5.665], [-1.256, 0.889, -5.667], [-3.774, 4.459, -5.658], [-2.523, 7.13, -5.661], [-7.547, 6.23, -4.412], [-1.258, 5.345, -4.404], [-6.289, 5.337, -4.406], [-3.77, 1.78, -4.404], [-5.032, 2.673, -4.4], [-6.296, 1.787, -4.399], [-7.555, 2.675, -4.41], [-5.032, 6.233, -4.404], [-1.26, 1.78, -4.403], [-3.773, 5.343, -4.397], [-2.515, 2.68, -4.409], [-2.516, 6.235, -4.407], [0.0, 0.0, -3.147], [-1.259, 4.451, -3.147], [0.0, 3.561, -3.147], [-1.259, 0.89, -3.147], [-5.036, 0.0, -3.147], [-6.294, 4.451, -3.147], [-5.036, 3.561, -3.147], [-6.294, 0.89, -3.147], [-2.518, 0.0, -3.147], [-3.777, 4.451, -3.147], [-2.518, 3.561, -3.147], [-3.777, 0.89, -3.147], [-6.294, 1.78, -1.888], [0.0, 6.231, -1.888], [-6.294, 5.341, -1.888], [0.0, 2.67, -1.888], [-3.777, 1.78, -1.888], [-5.036, 6.231, -1.888], [-3.777, 5.341, -1.888], [-5.036, 2.67, -1.888], [-1.259, 1.78, -1.888], [-2.518, 6.231, -1.888], [-1.259, 5.341, -1.888], [-2.518, 2.67, -1.888], [-5.036, 3.561, -0.629], [-6.294, 0.89, -0.629], [-5.036, 0.0, -0.629], [-6.294, 4.451, -0.629], [-2.518, 3.561, -0.629], [-3.777, 0.89, -0.629], [-2.518, 0.0, -0.629], [-3.777, 4.451, -0.629], [0.0, 3.561, -0.629], [-1.259, 0.89, -0.629], [0.0, 0.0, -0.629], [-1.259, 4.451, -0.629], [-3.777, 5.341, 0.629], [-5.036, 2.67, 0.629], [-3.777, 1.78, 0.629], [-5.036, 6.231, 0.629], [-1.259, 5.341, 0.629], [-2.518, 2.67, 0.629], [-1.259, 1.78, 0.629], [-2.518, 6.231, 0.629], [-6.294, 5.341, 0.629], [-7.553, 2.67, 0.629], [-6.294, 1.78, 0.629], [-7.553, 6.231, 0.629], [-2.518, 0.0, 1.888], [-3.777, 4.451, 1.888], [-2.518, 3.561, 1.888], [-3.777, 0.89, 1.888], [0.0, 0.0, 1.888], [-1.259, 4.451, 1.888], [0.0, 3.561, 1.888], [-1.259, 0.89, 1.888], [-5.036, 0.0, 1.888], [-6.294, 4.451, 1.888], [-5.036, 3.561, 1.888], [-6.294, 0.89, 1.888], [-1.259, 1.78, 3.147], [-2.518, 6.231, 3.147], [-1.259, 5.341, 3.147], [-2.518, 2.67, 3.147], [-6.294, 1.78, 3.147], [-7.553, 6.231, 3.147], [-6.294, 5.341, 3.147], [-7.553, 2.67, 3.147], [-3.777, 1.78, 3.147], [-5.036, 6.231, 3.147], [-3.777, 5.341, 3.147], [-5.036, 2.67, 3.147], [-5.039, -0.001, 4.401], [-3.78, 0.895, 4.405], [-2.52, 3.559, 4.401], [-6.295, 0.893, 4.404], [-3.78, 4.454, 4.4], [-1.261, 4.456, 4.406], [-7.56, 3.558, 4.408], [-6.302, 4.452, 4.411], [-2.518, 0.003, 4.403], [-5.041, 3.563, 4.401], [-1.258, 0.893, 4.411], [-0.0, 7.122, 4.404], [-2.518, 2.669, 5.654], [-5.038, 6.231, 5.659], [-3.784, 1.788, 5.662], [-2.517, 6.235, 5.664], [-0.0, 2.666, 5.669], [-3.774, 5.344, 5.659], [-1.262, 5.343, 5.671], [-5.047, 2.672, 5.659], [-6.3, 1.774, 5.672], [-7.558, 6.233, 5.665], [-6.301, 5.345, 5.674], [-1.259, 1.782, 5.676], [-2.518, 3.559, 6.901], [-5.039, 7.121, 6.907], [-3.773, 0.885, 6.908], [-3.774, 4.454, 6.912], [-1.261, 4.45, 6.931], [-5.025, 3.558, 6.921], [-0.004, 3.563, 6.926], [-0.004, 0.002, 6.926], [-2.517, 7.118, 6.931], [-6.298, 0.885, 6.934], [-6.293, 4.437, 6.943], [-1.26, 0.889, 6.951], [-2.505, 2.658, 8.161], [-5.054, 6.217, 8.161], [-3.792, 5.363, 8.169], [-3.766, 1.797, 8.168], [-5.031, 2.657, 8.188], [-2.527, 6.216, 8.192], [-1.26, 5.362, 8.195], [-6.297, 1.798, 8.198], [-0.002, 6.242, 8.207], [-7.553, 2.679, 8.201], [-6.299, 5.351, 8.201], [-1.26, 1.796, 8.209], [-2.506, 3.612, 9.31], [-5.046, 0.049, 9.309], [-3.767, 4.4, 9.334], [-3.789, 0.842, 9.34], [-0.005, 3.601, 9.429], [-4.986, 3.552, 9.426], [-2.569, 7.114, 9.429], [-7.55, 0.041, 9.437], [-6.289, 0.862, 9.48], [-1.264, 4.427, 9.479], [-1.32, 0.88, 9.55], [-6.236, 4.44, 9.55], [-1.474, 1.45, 10.96], [-6.081, 5.009, 10.959], [-0.877, 6.139, 11.222], [-6.688, 2.575, 11.221], [-3.312, 3.587, 11.297], [-4.251, 0.021, 11.298], [-1.797, 1.38, 13.037], [-5.767, 4.937, 13.037], [-6.572, 0.48, 13.187], [-0.989, 4.043, 13.188], [-4.726, 2.18, 13.199], [-2.833, 5.745, 13.202], [-4.384, 0.102, 15.011], [-3.178, 3.662, 15.011], [-6.955, 2.594, 14.991], [-0.607, 6.157, 14.991], [-2.81, 5.792, 16.809], [-4.752, 2.231, 16.809], [-6.585, 0.467, 16.808], [-0.975, 4.028, 16.807], [-1.892, 1.347, 16.842], [-5.672, 4.906, 16.834], [-4.384, 0.107, 18.636], [-3.18, 3.673, 18.635], [-6.963, 2.588, 18.635], [-0.602, 6.147, 18.637], [-2.808, 5.795, 20.464], [-4.76, 2.23, 20.448], [-6.588, 0.47, 20.466], [-0.975, 4.028, 20.468], [-1.891, 1.344, 20.432], [-5.674, 4.904, 20.444], [-4.403, 0.127, 22.264], [-3.177, 3.651, 22.244], [-6.963, 2.583, 22.288], [-0.593, 6.152, 22.29]]}, "structure_relaxed_in_r2scan": {"lattice_angstrom": [[0.0, 7.121, 0.0], [-7.553, 0.0, 0.0], [-1.505, 1.524, 37.209]], "species": ["Si", "Zr", "Si", "Si", "Si", "Zr", "Zr", "Zr", "Zr", "Zr", "C", "Si", "C", "C", "C", "C", "C", "C", "C", "C", "C", "C", "C", "C", "C", "C", "C", "C", "C", "C", "C", "C", "C", "C", "C", "C", "C", "C", "C", "C", "C", "C", "C", "C", "C", "C", "C", "C", "C", "C", "C", "C", "C", "C", "C", "C", "C", "C", "C", "C", "C", "C", "C", "C", "C", "C", "C", "C", "C", "C", "C", "C", "C", "C", "C", "C", "C", "C", "C", "C", "C", "C", "C", "C", "C", "C", "C", "C", "C", "C", "C", "C", "C", "C", "C", "C", "C", "C", "C", "C", "C", "C", "C", "C", "C", "C", "C", "C", "C", "C", "C", "C", "C", "C", "C", "C", "C", "C", "C", "C", "C", "C", "C", "C", "C", "C", "C", "C", "C", "C", "C", "C", "C", "C", "C", "C", "C", "C", "C", "C", "C", "C", "C", "C", "C", "C", "C", "C", "C", "C", "C", "C", "C", "C", "C", "C", "C", "C", "C", "C", "C", "C", "C", "C", "C", "C", "C", "C", "C", "C", "C", "C", "C", "C", "C", "C", "C", "C", "C", "C", "C", "C", "C", "C", "C", "C", "C", "C", "C", "C", "C", "C", "C", "C", "C", "C", "C", "C", "C", "C", "C", "C", "C", "C", "C", "C", "Zr", "Zr", "Zr", "Zr", "Zr", "Zr", "Si", "Si", "Si", "Si", "Zr", "Zr", "Zr", "Zr", "Si", "Si", "Si", "Si", "Zr", "Zr", "Zr", "Zr", "Zr", "Zr", "Si", "Si", "Si", "Si", "Zr", "Zr", "Zr", "Zr", "Zr", "Zr"], "cartesian_positions_angstrom": [[-1.344, 4.19, -13.359], [-4.193, 3.342, -13.345], [-3.266, 0.685, -13.265], [-7.001, 2.478, -13.25], [-5.058, 5.986, -13.157], [-0.307, 6.921, -13.146], [-2.594, 5.714, -11.492], [-1.713, 2.057, -11.413], [-7.141, 4.536, -11.274], [-5.359, 0.959, -11.27], [-0.179, 6.879, -10.959], [-4.333, 3.81, -10.77], [-0.039, 6.233, -9.537], [-0.006, 2.662, -9.474], [-1.272, 5.348, -9.438], [-5.039, 6.268, -9.456], [-6.244, 5.384, -9.426], [-6.299, 1.835, -9.394], [-3.768, 1.775, -9.342], [-3.815, 5.361, -9.428], [-4.993, 2.622, -9.398], [-2.518, 6.174, -9.385], [-2.542, 2.611, -9.366], [-1.256, 1.836, -9.326], [-7.548, 0.009, -8.211], [-6.295, 0.893, -8.199], [-1.261, 4.442, -8.215], [-7.558, 3.585, -8.208], [-6.295, 4.463, -8.197], [-5.04, 0.008, -8.186], [-2.521, 7.113, -8.195], [-1.256, 0.868, -8.2], [-3.778, 0.851, -8.176], [-2.527, 3.58, -8.189], [-3.787, 4.449, -8.177], [-5.04, 3.579, -8.147], [-7.548, 6.229, -6.947], [-7.552, 2.674, -6.937], [-1.259, 5.345, -6.937], [-6.288, 5.345, -6.924], [-6.302, 1.781, -6.919], [-5.037, 6.238, -6.922], [-3.772, 1.782, -6.919], [-2.515, 2.673, -6.921], [-5.04, 2.665, -6.917], [-2.519, 6.225, -6.924], [-1.255, 1.778, -6.921], [-3.783, 5.344, -6.918], [-7.555, 0.004, -5.673], [-1.255, 4.456, -5.674], [-6.296, 0.892, -5.664], [-0.001, 3.564, -5.67], [-5.038, 3.568, -5.662], [-6.298, 4.456, -5.667], [-3.775, 0.894, -5.664], [-5.035, 7.126, -5.661], [-2.513, 3.565, -5.662], [-1.259, 0.894, -5.664], [-3.775, 4.454, -5.66], [-2.517, 7.124, -5.668], [-7.554, 6.232, -4.413], [-1.26, 5.342, -4.408], [-6.296, 5.341, -4.405], [-3.782, 1.781, -4.403], [-5.038, 2.676, -4.409], [-6.295, 1.782, -4.404], [-7.554, 2.672, -4.41], [-5.037, 6.232, -4.406], [-1.26, 1.783, -4.403], [-3.774, 5.345, -4.402], [-2.521, 2.671, -4.406], [-2.515, 6.236, -4.41], [0.0, 0.0, -3.147], [-1.259, 4.451, -3.147], [0.0, 3.561, -3.147], [-1.259, 0.89, -3.147], [-5.036, 0.0, -3.147], [-6.294, 4.451, -3.147], [-5.036, 3.561, -3.147], [-6.294, 0.89, -3.147], [-2.518, 0.0, -3.147], [-3.777, 4.451, -3.147], [-2.518, 3.561, -3.147], [-3.777, 0.89, -3.147], [-6.294, 1.78, -1.888], [0.0, 6.231, -1.888], [-6.294, 5.341, -1.888], [0.0, 2.67, -1.888], [-3.777, 1.78, -1.888], [-5.036, 6.231, -1.888], [-3.777, 5.341, -1.888], [-5.036, 2.67, -1.888], [-1.259, 1.78, -1.888], [-2.518, 6.231, -1.888], [-1.259, 5.341, -1.888], [-2.518, 2.67, -1.888], [-5.036, 3.561, -0.629], [-6.294, 0.89, -0.629], [-5.036, 0.0, -0.629], [-6.294, 4.451, -0.629], [-2.518, 3.561, -0.629], [-3.777, 0.89, -0.629], [-2.518, 0.0, -0.629], [-3.777, 4.451, -0.629], [0.0, 3.561, -0.629], [-1.259, 0.89, -0.629], [0.0, 0.0, -0.629], [-1.259, 4.451, -0.629], [-3.777, 5.341, 0.629], [-5.036, 2.67, 0.629], [-3.777, 1.78, 0.629], [-5.036, 6.231, 0.629], [-1.259, 5.341, 0.629], [-2.518, 2.67, 0.629], [-1.259, 1.78, 0.629], [-2.518, 6.231, 0.629], [-6.294, 5.341, 0.629], [-7.553, 2.67, 0.629], [-6.294, 1.78, 0.629], [-7.553, 6.231, 0.629], [-2.518, 0.0, 1.888], [-3.777, 4.451, 1.888], [-2.518, 3.561, 1.888], [-3.777, 0.89, 1.888], [0.0, 0.0, 1.888], [-1.259, 4.451, 1.888], [0.0, 3.561, 1.888], [-1.259, 0.89, 1.888], [-5.036, 0.0, 1.888], [-6.294, 4.451, 1.888], [-5.036, 3.561, 1.888], [-6.294, 0.89, 1.888], [-1.259, 1.78, 3.147], [-2.518, 6.231, 3.147], [-1.259, 5.341, 3.147], [-2.518, 2.67, 3.147], [-6.294, 1.78, 3.147], [-7.553, 6.231, 3.147], [-6.294, 5.341, 3.147], [-7.553, 2.67, 3.147], [-3.777, 1.78, 3.147], [-5.036, 6.231, 3.147], [-3.777, 5.341, 3.147], [-5.036, 2.67, 3.147], [-5.035, -0.0, 4.403], [-3.775, 0.89, 4.405], [-2.519, 3.562, 4.402], [-6.292, 0.891, 4.408], [-3.779, 4.452, 4.406], [-1.259, 4.45, 4.407], [-7.553, 3.559, 4.406], [-6.293, 4.449, 4.409], [-2.516, -0.001, 4.408], [-5.035, 3.558, 4.409], [-1.257, 0.889, 4.41], [0.003, 7.122, 4.405], [-2.516, 2.671, 5.66], [-5.037, 6.232, 5.661], [-3.775, 1.781, 5.662], [-2.514, 6.236, 5.672], [-0.004, 2.675, 5.671], [-3.774, 5.346, 5.662], [-1.257, 5.346, 5.664], [-5.035, 2.671, 5.672], [-6.298, 1.788, 5.663], [-7.55, 6.232, 5.666], [-6.294, 5.34, 5.668], [-1.258, 1.78, 5.668], [-2.513, 3.561, 6.906], [-5.041, 7.122, 6.908], [-3.779, 0.892, 6.923], [-3.774, 4.454, 6.92], [-1.261, 4.453, 6.93], [-5.032, 3.563, 6.929], [-0.004, 3.565, 6.923], [0.006, 0.0, 6.919], [-2.52, 7.125, 6.932], [-6.294, 0.893, 6.929], [-6.296, 4.448, 6.944], [-1.254, 0.886, 6.941], [-2.503, 2.659, 8.182], [-5.046, 6.219, 8.181], [-3.781, 5.354, 8.186], [-3.769, 1.795, 8.188], [-5.03, 2.661, 8.199], [-2.522, 6.223, 8.201], [-1.26, 5.361, 8.19], [-6.292, 1.799, 8.191], [-0.003, 6.232, 8.2], [-7.55, 2.669, 8.2], [-6.296, 5.352, 8.199], [-1.256, 1.788, 8.197], [-2.489, 3.621, 9.312], [-5.065, 0.06, 9.311], [-3.774, 4.42, 9.385], [-3.78, 0.86, 9.387], [-0.011, 3.604, 9.391], [-4.999, 3.557, 9.431], [-2.554, 7.121, 9.431], [-7.543, 0.044, 9.39], [-6.307, 0.856, 9.48], [-1.246, 4.418, 9.477], [-1.299, 0.871, 9.529], [-6.254, 4.432, 9.528], [-1.402, 1.487, 10.929], [-6.15, 5.048, 10.929], [-0.845, 6.131, 11.218], [-6.7, 2.571, 11.213], [-3.32, 3.445, 11.302], [-4.238, -0.115, 11.303], [-1.802, 1.338, 13.043], [-5.75, 4.898, 13.048], [-6.556, 0.445, 13.169], [-0.997, 4.006, 13.169], [-4.723, 2.132, 13.2], [-2.83, 5.695, 13.2], [-4.395, 0.036, 14.998], [-3.161, 3.594, 15.002], [-6.948, 2.554, 14.949], [-0.601, 6.114, 14.941], [-2.799, 5.739, 16.758], [-4.747, 2.18, 16.764], [-6.592, 0.422, 16.746], [-0.954, 3.99, 16.746], [-1.892, 1.3, 16.803], [-5.661, 4.863, 16.784], [-4.373, 0.043, 18.564], [-3.175, 3.62, 18.562], [-6.967, 2.552, 18.555], [-0.588, 6.109, 18.561], [-2.806, 5.752, 20.37], [-4.755, 2.184, 20.342], [-6.587, 0.423, 20.363], [-0.954, 3.989, 20.362], [-1.887, 1.301, 20.332], [-5.672, 4.865, 20.328], [-4.409, 0.085, 22.13], [-3.175, 3.599, 22.113], [-6.969, 2.536, 22.158], [-0.58, 6.124, 22.182]]}}], "notes_on_the_results": {"notes": ["the search could add or remove atoms at the chemical potentials given, as if from a reservoir, and the interface energy includes what that gained; had the two crystals been their only source, with pure elements left over, the same cells would give 3.67 J/m², or less if those elements reacted in turn"]}, "run_times": ["structure search with the learned potential PET-MAD, 3 runs (196 to 240 atoms): 1,234 to 1,634 s each on 16 vCPUs (AMD EPYC).", "r²SCAN relaxation in our DFT code (240 atoms): 426 s on 16 vCPUs (AMD EPYC).", "r²SCAN single point in our DFT code (240 atoms): 445 s on 16 vCPUs (AMD EPYC)."]}